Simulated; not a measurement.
{"formula": "NaUO2(BO3)", "space_group": "Pbcm", "property": "surface energy and band edges", "of": {"face": "(0 1 0)", "termination": "O, with U at 1.16 Å beneath it as cut"}, "method": {"name": "r²SCAN on a slab, with HSE06 for the band edges that are marked so", "program": "dft", "known_error": "In our tests on ten faces, ionisation energies were on average 0.4 eV off in HSE06 and 0.8 in r²SCAN, and up to 1.1 and 1.7 too low (MgO), and seven faces' affinities 0.3 and 0.4 eV off on average, and up to 0.9 and 1.2; the surface energy is untested."}, "notes": ["The band edges are the crystal's own, and leave out the face's states in the gap.", "The cut isn't flat, but goes round some atoms.", "The cut breaks 10.0 Na–O (2.82 Å) and 10.0 U–O (2.43 Å) bonds per nm², for the two new faces together.", "The slab is bare and stoichiometric. A learned potential (PET-OMat) chose its cut and starting positions, from which r²SCAN relaxed it, with its middle held. A reconstruction may have been missed.", "The remaining notes are on the crystal's structure and ground state.", "Where empty 5f levels set the gap, that in r²SCAN can be far narrower than a hybrid functional's, and we haven't tested it against measurement.", "With spin–orbit coupling a gap in r²SCAN is usually too narrow, so it needn't be nearer the real one than the gap without."], "values": {"surface_energy_J_per_m2": 0.75, "ionisation_energy_eV": 6.99, "electron_affinity_eV": 4.71, "ionisation_energy_hse06_eV": 7.67, "electron_affinity_hse06_eV": 3.75, "gap_at_face_eV": 2.0, "filled_surface_states_above_valence_top_eV": 0.28, "tensile_surface_stress_averaged_over_directions_N_per_m": 1.4, "outer_atoms_move_out_from_slab_middle_A": {"O": -0.26}}, "structure": {"cell": {"a": 5.819, "b": 10.651, "c": 6.869}, "sites": [["Na", "4c", 0.1064, 0.25, 0], ["U", "4d", 0.4, 0.5662, 0.25], ["B", "4d", 0.2964, 0.8513, 0.25], ["O", "4d", 0.16, 0.4576, 0.25], ["O", "4d", 0.1773, 0.741, 0.25], ["O", "4d", 0.3525, 0.1724, 0.25], ["O", "8e", 0.3666, 0.5887, 0.5826]], "relaxed_in": "r²SCAN", "starting_structure": "a measured one from the Crystallography Open Database", "slab": {"atoms": 64, "thickness_A": 21.3, "surface_cell": {"a": 5.82, "b": 6.87, "gamma": 90.0}}}, "ground_state": {"method": "r²SCAN", "program": "dft", "energy_above_hull_meV_per_atom": 0, "magnetic_order": "none"}, "notes_on_the_results": {"notes": ["The band edges in HSE06 rest on its gap for the crystal, of 3.92 eV. Spin–orbit coupling, which is left out, may narrow this gap, as it does those of UO₃'s forms by 0.4 to 1.0 eV (Wei et al., 2025). Without it, HSE06's gaps for four of those are 0.3 to 1.3 eV wider than the measured ones. A uranyl group also absorbs light from about 2.5 eV (Skrodzki et al., 2018, Sci. Rep. 8, 11629), by an excitation within the group, which a band gap leaves out.", "The values leave out spin–orbit coupling, which takes the crystal's gap from 2.28 to 2.10 eV, and can move both band edges."]}, "run_times": {"this_property": ["The learned potential PET-OMat, first guess at the structure, which DFT may not use (32 atoms): 15 s on 4 vCPUs (Intel Xeon).", "The learned potential PET-OMat, screening and relaxations of candidate slabs, 4 runs: from 3.7 min (at most 128 atoms, 1 face) to 25 min (at most 128 atoms, 14 faces) on 16 vCPUs, summing to 40 min.", "r²SCAN relaxation in a fixed cell, 6 runs (cell with vacuum): from 10 s (32 atoms, 9 k-points, 6 steps) to 2.1 min (160 atoms, 4 k-points, 7 steps) on 16 vCPUs (AMD EPYC), summing to 4.3 min.", "r²SCAN single point, 6 runs (cell with vacuum): from 16 s (64 atoms, 6 k-points) to 92 s (160 atoms, 6 k-points) on 16 vCPUs (AMD EPYC), summing to 3.4 min.", "r²SCAN single point, 6 runs: from 18 s (32 atoms, 36 k-points) to 42 s (64 atoms, 4 k-points, cell with vacuum) on 4 vCPUs, summing to 2.6 min.", "r²SCAN single point with band energies, 3 runs (cell with vacuum): from 36 s (64 atoms, 12 k-points, bands at 22 k-points) to 3.0 min (160 atoms, 6 k-points, bands at 14 k-points) on 16 vCPUs (AMD EPYC), summing to 4.5 min.", "r²SCAN single point with band energies, 2 runs (32 atoms, bands at 1 k-point): 17 s (18 k-points) and 19 s (24 k-points) on 4 vCPUs (AMD EPYC).", "HSE06 single point, 3 runs: from 1.8 min (32 atoms, 24 k-points) to 12 min (64 atoms, 4 k-points, cell with vacuum) on 16 vCPUs (AMD EPYC), summing to 18 min.", "HSE06 single point (96 atoms, 4 k-points, cell with vacuum): 37 min on 32 vCPUs (Intel Xeon).", "Together these used 39 vCPU-hours.", "These runs were for 3 cuts of its faces together."]}}